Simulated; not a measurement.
{"formula": "Co3Ni8", "space_group": "C2/m", "property": "magnetic ground state among collinear orders", "method": {"name": "r²SCAN", "program": "dft", "known_error": "On metals of V to Ni other than oxides and halides in our tests, it told rightly whether a magnet has a net moment or is an antiferromagnet in 82 of 96, made strong magnets' net moments 14% too large on average, and gave moments to 13 of 22 that have no magnetic order. Its competing phases and elements may have used one too. Put on one zero, their energies agreed within 0.13 meV per atom in nine of ten, but about one magnetic run in fifty ended in another state."}, "notes": ["The moments are spins alone, and a site's is that within a sphere whose radius is about 0.4 of its atom's shortest bond.", "A label such as Co1 counts that element's sites, in the structure's order.", "Moments that are too large can reverse the polarisation's sign, as they do in iron.", "r²SCAN puts the magnetic metals Cr, Fe and Co too low in energy beside many of their compounds, so one that has been made can seem unstable, most of all where that element is among its competing phases.", "In our tests r²SCAN made most magnetic metals' net moments too large, a few by over half. A weak moment can be several times too large, and even a large one may not be real."], "caution": "Some of these results are doubtful; see the notes after them.", "values": {"magnetic_order": "ferromagnetic", "kind_of_order_is_decided_in_this_method": true, "net_moment_μB_per_formula_unit": 11.37, "magnetisation_T": 1.14, "site_moments_μB": {"Co1": 2.0, "Co2": 2.0, "Ni1": 0.79, "Ni2": 0.78, "Ni3": 0.78, "Ni4": 0.79}, "spin_polarisation_at_fermi_level_percent": -69, "list_of_orders": [{"order": "parallel spins", "energy_meV_per_magnetic_atom": 0}, {"order": "spins opposed in none of the Ni3–Ni3 pairs at 2.44 Å, none of the Co1–Co2 pairs at 2.44 Å, all of the Ni1–Ni1 pairs at 2.45 Å and none of the Co2–Ni1 pairs at 2.45 Å", "energy_meV_per_magnetic_atom": 33}, {"order": "spins opposed in none of the Ni3–Ni3 pairs at 2.44 Å, all of the Co1–Co2 pairs at 2.44 Å, none of the Ni1–Ni1 pairs at 2.45 Å and none of the Co2–Ni1 pairs at 2.45 Å", "energy_meV_per_magnetic_atom": 84}, {"order": "spins opposed in all of the Ni3–Ni3 pairs at 2.44 Å, none of the Co1–Co2 pairs at 2.44 Å, none of the Ni1–Ni1 pairs at 2.45 Å and none of the Co2–Ni1 pairs at 2.45 Å (0.2 to 0.7 μB on Ni)", "energy_meV_per_magnetic_atom": 92}]}, "structure": {"cell": {"a": 7.864, "b": 3.468, "c": 8.802, "beta": 104.37}, "sites": [["Co", "2a", 0, 0, 0], ["Co", "4i", 0.4572, 0, 0.1813], ["Ni", "4i", 0.0874, 0, 0.6361], ["Ni", "4i", 0.1833, 0, 0.2708], ["Ni", "4i", 0.2717, 0, 0.9096], ["Ni", "4i", 0.3621, 0, 0.5464]], "relaxed_in": "r²SCAN", "starting_structure": "a calculated one from the Alexandria database"}, "ground_state": {"method": "r²SCAN", "program": "dft", "energy_above_hull_meV_per_atom": 10}, "notes_on_the_results": {"notes": ["By their coarse meshes of k-points, the list's energies can be several meV off.", "The polarisation is averaged over about 0.1 eV, and is negative since it favours the minority spin.", "This is the lowest state found from 47 collinear starts. The list's distances and energies, per Co or Ni atom, are from rougher runs with fewer k-points, on the structure relaxed from parallel spins. With the two compared states relaxed and with the full k-points, the best other state lies 32 meV per Co or Ni atom higher. The list leaves out further states, from +96 up."]}}